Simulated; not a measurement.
{"formula": "Nb2WB2", "space_group": "P4/mbm", "property": "orbital make-up of the electronic states", "method": {"name": "r²SCAN, with Löwdin's projections of the states", "program": "our DFT code", "known_error": "In our tests on 61 crystals, our DFT code and VASP agreed within 0.05 eV on a centre and 1 point on a share nine times in ten, but another choice of orbitals often changes a share by 10 to 60% of itself, and typically moves a centre by 0.1 eV, or by 0.3 for an early metal's d and 0.7 for a metal's p."}, "notes": ["Our DFT code projects the states on free atoms' orbitals, made orthogonal by Löwdin's method, and our own script averages over energy, so counts and shares are approximate.", "A shell's centre is the mean energy of the middle 80% of its filled states, over all its element's atoms, and its marks are the means around their 10% and 90% points. Its count includes its share of the bonds, so a formally empty shell has one too.", "Energies are from the Fermi level, and states are counted down to −17 eV. A shell may have gaps between its marks, so its centre is a mean and needn't be a level. Weight in a distant band can pull a mark far out, and the centre too.", "Densities of states are of both spins, and are converged to about 5%, except beside narrow peaks and in dips. Those at the Fermi level are averaged over about 0.1 eV, so beside a steep edge they take in its tail.", "The rest of the states lies in shells that aren't named, such as most elements' outer s, or in no orbital, as between the atoms. Most metals' empty p shells aren't projected on, so their neighbours' counts and shares take in part of that weight.", "These states are calculated without spin–orbit coupling, which would split W 5d."], "structure": {"cell": {"a": 6.11, "c": 3.284}, "sites": [["Nb", "4g", 0.1778, 0.6778, 0], ["W", "2b", 0, 0, 0.5], ["B", "4h", 0.3901, 0.8901, 0.5]], "relaxed_in": "r²SCAN", "starting_structure": "a calculated one from the Alexandria database"}, "values": {"filled_shells": {"Nb 4d": {"electrons_per_atom": 4.1, "centre_eV": -3.32, "lower_mark_eV": -7.0, "upper_mark_eV": -1.2}, "W 5d": {"electrons_per_atom": 4.8, "centre_eV": -2.92, "lower_mark_eV": -5.7, "upper_mark_eV": -1.0}, "B 2p": {"electrons_per_atom": 2.5, "centre_eV": -3.93, "lower_mark_eV": -7.1, "upper_mark_eV": -1.8}}, "states_at_the_fermi_level_per_eV_per_atom": 0.25, "mean_states_per_eV_per_atom_in_ranges_from_the_fermi_level": {"−1.5 to 0 eV": 0.3, "−0.3 to 0 eV": 0.25, "0 to 0.3 eV": 0.26, "0 to 1.5 eV": 0.38}, "shares_at_the_fermi_level_percent": {"Nb 4d": 46, "W 5d": 36, "B 2p": 12, "the rest": 5}, "states_at_the_fermi_level_per_eV_per_atom_of_its_element": {"Nb 4d": 0.29, "W 5d": 0.45, "B 2p": 0.078}}, "ground_state": {"method": "r²SCAN", "program": "our DFT code", "energy_above_hull_meV_per_atom": 0, "magnetic_order": "none"}, "notes_on_the_results": {"notes": ["Within 1.5 eV of the Fermi level the density of states, per eV and atom and averaged over about 0.1 eV, is highest (0.56) at the upper end of that range. Within 1.5 eV of the Fermi level it is lowest (0.20) at −0.70 eV."]}, "run_times": {"this_property": ["Our DFT code, r²SCAN single point with density of states (10 atoms, 396 k-points, 2,420-point k-mesh for the density of states): 13 s on 16 vCPUs (AMD EPYC)."]}}